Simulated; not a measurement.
{"formula": "Nb3Mn2Co7", "space_group": "R-3m", "property": "magnetic moments under pressure", "method": {"name": "r²SCAN, from cells of slightly less and more volume with the shape and atoms relaxed, at 0 K", "program": "dft", "known_error": "In our tests of r²SCAN on three strongly magnetic metals, the net moment's fall with pressure was within 12% of the measured one in two of them, but three times too small in YFe₂, and in 29 crystals whose d ln m/d ln V was 1 or more, another meta-GGA found no magnetic order in half, and typically differed by a factor of two in the rest."}, "notes": ["The remaining notes are on the crystal's structure and ground state.", "r²SCAN puts the magnetic metals Cr, Fe and Co too low in energy beside many of their compounds, so one that has been made can seem unstable, most of all where that element is among its competing phases.", "r²SCAN can give a metal moments that are too large, or that the real one lacks, and can choose the wrong order."], "values": {"log_moment_slope_with_log_volume": 1.72, "hydrostatic_bulk_modulus_GPa": 154}, "structure": {"cell": {"a": 4.817, "c": 23.328}, "sites": [["Nb", "3a", 0, 0, 0], ["Nb", "6c", 0, 0, 0.1437], ["Mn", "6c", 0, 0, 0.3341], ["Co", "3b", 0, 0, 0.5], ["Co", "18h", 0.1645, 0.8355, 0.2467]], "relaxed_in": "r²SCAN", "starting_structure": "a calculated one from the Alexandria database"}, "ground_state": {"method": "r²SCAN", "program": "dft", "energy_above_hull_meV_per_atom": 162, "magnetic_order": "ferrimagnetic"}, "notes_on_the_results": {"notes": ["With 2% less and more volume (steps of 0.02 in ln V), and the shape and atoms relaxed, in the same magnetic order, the pressure changes by +3.18 and −2.99 GPa, which is a bulk modulus of 154 GPa. Each 1% of volume changes a by 0.30% and c by 0.40%.", "The integral of the spin density's size, which is 1.71 μB per atom, changes by −3.68% when squeezed and by +3.20% when stretched, so d ln m/d ln V is 1.72. The net moment changes by −0.608 and +0.432 μB per formula unit."]}, "run_times": {"this_property": ["r²SCAN relaxation in a fixed cell, 5 runs (12 atoms, 700 k-points, spin-polarised): from 17 s (2 steps) to 64 s (4 steps) on 16 vCPUs, summing to 3.7 min."]}}